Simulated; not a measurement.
{"formula": "Os2OCl8", "space_group": "C2/m", "property": "altermagnetism and spin splitting", "method": {"name": "r²SCAN+rVV10", "program": "dft", "known_error": "Its classing of a given order agreed with a second analysis for all 137 antiferromagnets in our tests, so it is as sure as the calculated order and structure."}, "notes": ["In the calculated order, spins are opposed in all of the Os–Os pairs at 3.63 Å and in none at 3.65 Å. The real crystal's pattern can be another.", "The values leave out spin–orbit coupling.", "The remaining notes are on the crystal's structure and ground state.", "Without a U, the gap in r²SCAN+rVV10 of a compound with moments on an open d shell can be several times too narrow.", "The magnetic orders were compared without spin–orbit coupling, which is strong on Os, and can change which is lowest.", "r²SCAN+rVV10 can choose the wrong magnetic order, or give one to a crystal that really has none."], "caution": "The crystal's structure or ground state is in some doubt; see the notes after the results.", "values": {"is_altermagnet": false, "largest_spin_moment_within_a_sphere_μB": 0.87}, "structure": {"cell": {"a": 10.631, "b": 7.848, "c": 6.565, "beta": 96.78}, "sites": [["Os", "4i", 0.0748, 0, 0.2636], ["O", "2a", 0, 0, 0], ["Cl", "4i", 0.1382, 0, 0.6261], ["Cl", "4i", 0.2775, 0, 0.2006], ["Cl", "8j", 0.0721, 0.2906, 0.2797]], "relaxed_in": "r²SCAN+rVV10", "starting_structure": "a calculated one from the Alexandria database"}, "ground_state": {"method": "r²SCAN+rVV10", "program": "dft", "energy_above_hull_meV_per_atom": 25, "magnetic_order": "antiferromagnetic"}, "notes_on_the_results": {"notes": ["It isn't an altermagnet, since a translation takes one spin's atoms to the other's, which makes the two spins' bands the same at every k-point. None of the orders that were searched is one.", "The remaining notes are on the crystal's structure and ground state.", "Another structure of this formula, one from Alexandria in space group P-1, lies 12 meV per atom below the crystal."]}}